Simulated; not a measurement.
{"formula": "Fr2LiMn3F12", "space_group": "R-3", "property": "relaxed structure and formation energy", "method": {"name": "r²SCAN+U (U = 1.7 eV on Mn)", "program": "dft", "known_error": "On oxides and halides with a U in our tests, it missed measured formation enthalpies by 0.03 eV per atom and volumes by 1% on average."}, "notes": ["DFT took every step of the relaxation. No distortion of lower symmetry was looked for, except any that an order of spins or orbitals brings, so the crystal may be unstable against one.", "The values with spin–orbit coupling rest on a further run, with no atom moved and the spins started along c. All the others leave it out.", "The hull is built from a list of measured and predicted phases of these elements, in the same method. Most of those were relaxed by a learned potential and then loosely by DFT, which in a few left the potential's cell as it was.", "The energies of the metals with a U, and of O₂, F₂ and Cl₂, each have a shift that is fitted to measured formation enthalpies.", "In our tests on fluorides of Cr and Co, the method favoured the metal's higher valence by about 0.2 eV per metal atom, which bears on the energy above the hull.", "A label such as F1 counts that element's sites, in the structure's order.", "The formation energy is relative to bcc Fr (a calculated form, as the solid has never been made), bcc Li, Mn's fitted energy and F₂'s fitted energy.", "Our list of phases has no other structure of this formula, so none was compared.", "Nearly all the compounds of Fr from which the hull is built are copies of like elements' compounds, so a missing competing phase is likelier than usual.", "Francium has no stable isotope, so this crystal is radioactive.", "In our tests on five chlorides and bromides, the gap in r²SCAN with a U was up to 1.5 eV too narrow. We have tested no fluoride, whose gap may be several eV too narrow.", "r²SCAN+U can choose the wrong magnetic order, or give one to a crystal that really has none."], "caution": "Some of these results are doubtful; see the notes after them.", "values": {"formation_energy_eV_per_atom": -2.964, "energy_above_hull_meV_per_atom": 0, "band_gap_eV": 1.9, "gap_is_direct": false, "least_direct_gap_eV": 2.01, "density_g_per_cm3": 4.98, "volume_Å3_per_atom": 15.67, "magnetic_order": "ferromagnetic", "kind_of_order_is_decided_in_this_method": false, "net_moment_μB_per_formula_unit": 12.0, "formation_energy_with_spin_orbit_eV_per_atom": -2.963, "band_gap_with_spin_orbit_eV": 1.9, "dimensions_of_bonding": 3, "is_polar": false, "nearest_neighbours_Å": {"Mn–F": 1.82, "Li–F": 2.03, "Fr–F": 3.19}, "neighbours": {"Fr": "15 F at 3.19 to 3.79 Å [3 more F at 3.91 Å]", "Li": "6 F at 2.03 Å [LiF₆ octahedron]", "Mn": "6 F (2 at 1.82, 2 at 1.89 and 2 at 2.14 Å) [MnF₆ octahedron, uneven bonds, angles 87 to 93°]", "F1": "1 Mn at 1.82 Å, 1 Li at 2.03 Å and 2 Fr at 3.19 and 3.72 Å", "F2": "2 Mn at 1.89 and 2.14 Å (137° apart) and 2 Fr at 3.23 and 3.51 Å"}, "shortest_distances_of_other_pairs_Å": {"Li–Mn": 3.61, "Mn–Mn": 3.75}, "lowest_mixture_of_other_formulas": [{"formula": "FrMnF4", "space_group": "P2/c", "share_of_atoms": 0.667, "formation_energy_eV_per_atom": -2.946, "structure_is_by_analogy": true}, {"formula": "LiMnF4", "space_group": "P2_1/c", "share_of_atoms": 0.333, "formation_energy_eV_per_atom": -2.945, "structure_is_by_analogy": true}], "energy_above_that_mixture_meV_per_atom": -18}, "structure": {"cell": {"a": 7.505, "c": 17.342}, "sites": [["Fr", "6c", 0, 0, 0.37], ["Li", "3a", 0, 0, 0], ["Mn", "9d", 0.5, 0, 0.5], ["F", "18f", 0.0751, 0.5248, 0.6013], ["F", "18f", 0.0774, 0.557, 0.8586]], "relaxed_in": "r²SCAN+U (U = 1.7 eV on Mn)", "before_relaxation": {"source": "a guess, made by putting other elements into another crystal's structure, with its cell estimated from like compounds, by learned potentials and a fit to DFT's volumes", "space_group": "R-3", "cell": {"a": 7.529, "c": 17.2}, "sites": [["Fr", "6c", 0, 0, 0.3673], ["Li", "3a", 0, 0, 0], ["Mn", "9d", 0.5, 0, 0.5], ["F", "18f", 0.0764, 0.5195, 0.6027], ["F", "18f", 0.0766, 0.5555, 0.8603]]}}, "notes_on_the_results": {"notes": ["Through its 6 F, Li shares corners with 6 Mn. Through its 6 F, Mn shares corners with 2 Li and 4 Mn (Mn–F–Mn 137°). That count leaves out Fr.", "The relaxed crystal is itself among the listed phases, one built by analogy with a form of Cs₂LiMn₃F₁₂.", "The magnetic order is undecided, since the lowest states are too close to rank with confidence.", "The gap depends on the order: in r²SCAN+U and on the same k-points, another state, with opposed spins and no net moment, has a gap that is 0.12 eV wider.", "Occupations of the d shells' natural orbitals, out of 1 for each spin, with U = 1.7 eV on Mn: Mn, majority 1.00, 0.99 × 2, 0.98, 0.37 and minority 0.22, 0.11, 0.09, 0.07, 0.05.", "The electrons with a U may settle in several states, and this is the lowest that a search found in this cell.", "The band gap is indirect, from the zone-boundary point k = (0, 0, 1.5) to a point near k = (0.17, 0.17, 0). Both edges of the gap belong to the majority spin. The least direct gap within one spin lies at Γ. Here k is in the reciprocal axes of the conventional cell."]}, "run_times": {"relaxation_and_ground_state": ["r²SCAN+U single point, 6 runs (18 atoms, spin-polarised): from 22 s (3×3×3 k-mesh, light settings) to 54 s (50 k-points) on 4 vCPUs (Intel Xeon), summing to 3.9 min.", "r²SCAN+U single point, 6 runs (spin-polarised, light settings): from 19 s (36 atoms, 25 k-points) to 2.2 min (72 atoms, 16 k-points) on 16 vCPUs (Intel Xeon), summing to 6.8 min.", "r²SCAN+U search for the lowest filling of the orbitals, 2 runs (18 atoms, 2×2×2 k-mesh, spin-polarised, light settings): 18 to 19 s each on 4 vCPUs (Intel Xeon).", "r²SCAN+U relaxation, 4 runs (spin-polarised): from 47 s (18 atoms, 5×5×5 k-mesh, 2 steps) to 3.8 min (36 atoms, 128 k-points, 2 steps) on 16 vCPUs (Intel Xeon), summing to 7.9 min.", "r²SCAN+U relaxation (72 atoms, 64 k-points, spin-polarised, 4 steps): 25 min on 32 vCPUs (Intel Xeon).", "r²SCAN+U single point with band energies, 3 runs (18 atoms, spin-polarised): from 14 s (3×3×3 k-mesh, bands at 17 k-points) to 57 s (256 k-points, bands at 21 k-points) on 16 vCPUs (Intel Xeon), summing to 2.0 min.", "r²SCAN+U+SOC single point with band energies (18 atoms, 3×3×3 k-mesh, bands at 17 k-points): 92 s on 16 vCPUs (Intel Xeon).", "Together these used 18 vCPU-hours."]}}